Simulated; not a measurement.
{"formula": "K4Cu4OCl10", "space_group": "C2/c", "property": "effective masses", "method": {"name": "r²SCAN without spin–orbit coupling or phonons, as the bare bands' conductivity masses, averaged over each edge's carriers at 300 K", "program": "The DFT code and BoltzTraP2 26.3.1"}, "notes": ["A carrier's mass is the harmonic mean over directions.", "The distance to the next band is the least at one k-point, among the states within 0.1 eV of the edge.", "The moments are held in their order, which a real crystal may have lost at 300 K. Another order, even of nearly the same energy, can halve or double a heavy mass.", "Values are capped at 50 mₑ. A heavier mass is only rough, and the interpolation's noise can make it far too light.", "Coordinates of k are in the reciprocal axes of the conventional cell.", "The remaining notes are on the crystal's structure and ground state.", "r²SCAN can choose the wrong magnetic order, or give one to a crystal that really has none."], "caution": "Some of these results are doubtful; see the notes after them.", "structure": {"cell": {"a": 14.677, "b": 14.939, "c": 8.897, "beta": 104.24}, "sites": [["K", "8f", 0.1276, 0.0758, 0.1305], ["K", "8f", 0.1567, 0.3741, 0.3772], ["Cu", "8f", 0.0627, 0.2079, 0.6313], ["Cu", "8f", 0.0941, 0.3564, 0.884], ["O", "4e", 0, 0.7175, 0.25], ["Cl", "4e", 0, 0.5225, 0.25], ["Cl", "4e", 0, 0.9146, 0.25], ["Cl", "8f", 0.0502, 0.2758, 0.0839], ["Cl", "8f", 0.1227, 0.1168, 0.4793], ["Cl", "8f", 0.1962, 0.2952, 0.7267], ["Cl", "8f", 0.2063, 0.4381, 0.0426]], "relaxed_in": "r²SCAN", "starting_structure": "a measured one from the Crystallography Open Database"}, "values": {"electron_mass_mₑ": 29, "electron_masses_by_direction_mₑ": {"at 20° from a": 16, "along b": 38, "at 20° from the normal to the ab plane": "over 50"}, "electron_density_of_states_mass_mₑ": 11, "effective_density_of_conduction_states_at_300_K_per_cm3": 9.2e+20, "conduction_bottom_at": "zone-boundary point k = (0, 1, 0)", "distance_to_the_next_conduction_band_of_its_spin_eV": 0.0, "hole_mass_mₑ": 20, "hole_masses_by_direction_mₑ": {"along c": 7.7, "along b": "over 50", "normal to the bc plane": "over 50"}, "hole_density_of_states_mass_mₑ": 11, "effective_density_of_valence_states_at_300_K_per_cm3": 9.7e+20, "valence_top_at": "near k = (0, 0.5, 0)", "distance_to_the_next_valence_band_of_its_spin_eV": 0.0}, "ground_state": {"method": "r²SCAN", "program": "dft", "energy_above_hull_meV_per_atom": 0, "magnetic_order": "antiferromagnetic"}, "notes_on_the_results": {"notes": ["Electrons, whose edge lies at the zone-boundary point k = (0, 1, 0): 15.5 mₑ at 20° from a, 38.5 along b and 86 at 20° from the normal to the ab plane, with a harmonic mean of 29.4. Their density-of-states mass, with all bands and valleys, is 11.0 mₑ. At the edge's own wavevector, the next band of its spin lies 0.07 eV higher. Among the states within 0.1 eV of the edge, that vertical distance falls to zero.", "Holes, whose edge lies at a point near k = (0, 0.5, 0): 7.67 mₑ along c, 69 along b and 240 normal to the bc plane, with a harmonic mean of 20.1. Their density-of-states mass, with all bands and valleys, is 11.4 mₑ. At the edge's own wavevector, the next band of its spin lies 0.04 eV lower. Among the states within 0.1 eV of the edge, that vertical distance falls to zero.", "HSE06 puts the valence top at Γ, so the holes' masses may differ from these.", "The gap of these bands, 1.12 eV, is well under HSE06's, 3.02, but HSE06 can overstate the gaps of such compounds, so either may be the nearer.", "The remaining notes are on the crystal's structure and ground state.", "Without a U, the gap in r²SCAN of a compound with moments on an open d shell can be several times too narrow."], "on_the_method": {"known_error": "We have no test on magnets or on bands as narrow as its electrons' and holes', whose masses depend strongly on the functional, and whose real carriers often hop as small polarons."}}, "run_times": {"this_property": ["r²SCAN single point with band energies, 7 runs (38 atoms, 48 k-points, spin-polarised): from 89 s (bands at 1 k-point) to 12 min (bands at 160 k-points) on 16 vCPUs (AMD EPYC), summing to 48 min.", "BoltzTraP2, band interpolation and Boltzmann transport (38 atoms, 24 bands, 115 irreducible k-points): 4 s on 4 vCPUs (AMD EPYC).", "Together these used 13 vCPU-hours."]}}